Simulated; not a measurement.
{"formula": "YCu8Zn4", "space_group": "I4/mmm", "property": "optical response and colour of a metal", "method": {"name": "r²SCAN", "program": "dft", "known_error": "In our tests on 21 metals, its reflectance near 633 nm missed the measured one by 4 percentage points in the median, but by 19 to 28 in copper, TiN and AuAl₂, and in an earlier test by 38 in VN."}, "notes": ["The spectrum is that of independent particles, without local fields or spin–orbit coupling. The free electrons' damping isn't calculated, but taken as 0.1 eV. The transitions between bands are smeared by 0.1 eV, and their lifetimes, which would smooth peaks and dips, are left out.", "A reflectance is a flat surface's at normal incidence, and the colour is that of its mirror reflection in daylight. They and ε are means over polarisations. The film is free-standing and has that mean ε, and the sunlight is AM1.5G. The sphere is far smaller than the wavelength, and a value for a range is a mean over photon energy.", "r²SCAN puts the filled d bands of Cu too high, so any transitions from them begin too low, in a true metal by some tenths of an eV.", "The lowest plasmon is taken as the first energy at which ε₁ rises through zero with an ε₂ under 2, or under 5 if that zero is sharp. The strongest peak of energy loss can lie far higher. Over 8 eV ε₁ often grazes zero, so the plasmon can be many eV wide, and another zero could have counted. Its energy hasn't been tested against measurement."], "structure": {"cell": {"a": 8.535, "c": 4.831}, "sites": [["Y", "2a", 0, 0, 0], ["Cu", "8i", 0.357, 0, 0], ["Cu", "8j", 0.2781, 0.5, 0], ["Zn", "8f", 0.25, 0.25, 0.25]], "relaxed_in": "r²SCAN", "starting_structure": "a calculated one from the Alexandria database"}, "values": {"unscreened_plasma_energy_of_free_electrons_eV": 5.77, "least_unscreened_plasma_energy_over_polarisations_eV": 5.15, "polarisation_of_plasmon_and_onset": "across c", "lowest_plasmon_eV": 12.33, "interband_onset_eV": null, "reflectance_percent": {"450 nm": 60, "550 nm": 67, "633 nm": 79, "650 nm": 80}, "permittivity_at_633_nm": {"ε1": -17, "ε2": 11}, "interband_ε2": {"0.5 eV": 111, "0.75 eV": 79, "1 eV": 56, "1.25 eV": 32, "1.5 eV": 19, "2 eV": 9.6, "3 eV": 8.7, "5 eV": 5.7}, "plasmonic_quality_−ε1/ε2_at_633_nm": 1.6, "colour_CIELAB": {"L*": 86, "a*": 7, "b*": 8, "C*": 10}, "sunlight_absorbed_by_an_opaque_piece_percent": 24, "daylight_through_a_10_nm_film_percent": 35, "width_of_hyperbolic_range_eV": 0.0, "absorption_of_a_small_sphere_in_water_um2_per_um3": {"400 to 700 nm": 21, "700 to 1350 nm": 2.4}, "mean_interband_ε2_from_800_to_2500_nm": 56}, "ground_state": {"method": "r²SCAN", "program": "dft", "energy_above_hull_meV_per_atom": 43, "magnetic_order": "none"}, "notes_on_the_results": {"notes": ["The free electrons' plasma energy is 5.77 eV (6.1 across c and 5.1 along c). The plasmon is given for light polarised across c, where the crystal conducts best. With the transitions between bands, the lowest plasmon lies at 12.33 eV, where that polarisation's ε₁ rises through zero and ε₂, with the free electrons' part, is 1.2.", "Up to 8 eV, the mean ε₂ of the transitions between bands has a local peak of 11 at 2.6 eV. For light polarised across c, the ε₂ of the transitions between bands is already over 1 at 0.3 eV, the lowest energy that is looked at, so no onset is given. A clear window, in which it stays under 1 just above the plasmon, is looked for only where the plasmon lies under 5 eV.", "At 633 nm, depending on the polarisation, it reflects 81% across c and 76% along c, a contrast of 5 points.", "The absorption of a small sphere of it in water has no strong, clear peak between 0.5 and 5 eV, but rises to 95 μm² per μm³ by 5 eV. The sphere's plasmon needs ε₁ near −3.5 and a small ε₂."]}, "run_times": {"this_property": ["r²SCAN single point with independent-particle optics (13 atoms, 360 k-points, 169 bands, k·p interpolation between the k-points): 87 s on 4 vCPUs (Intel Xeon)."]}}